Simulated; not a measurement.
{"formula": "Ta3Au2", "space_group": "I4/mmm", "property": "optical response and colour of a metal", "method": {"name": "r²SCAN", "program": "dft", "known_error": "In our tests on 21 metals, its reflectance near 633 nm missed the measured one by 4 percentage points in the median, but by 19 to 28 in copper, TiN and AuAl₂, and in an earlier test by 38 in VN."}, "notes": ["The spectrum is that of independent particles, without local fields or spin–orbit coupling. The free electrons' damping isn't calculated, but taken as 0.1 eV. The transitions between bands are smeared by 0.1 eV, and their lifetimes, which would smooth peaks and dips, are left out.", "A reflectance is a flat surface's at normal incidence, and the colour is that of its mirror reflection in daylight. They and ε are means over polarisations. The film is free-standing and has that mean ε, and the sunlight is AM1.5G. The sphere is far smaller than the wavelength, and a value for a range is a mean over photon energy.", "r²SCAN puts the filled d bands of Au too high, so any transitions from them begin too low, in a true metal by some tenths of an eV.", "The lowest plasmon is taken as the first energy at which ε₁ rises through zero with an ε₂ under 2, or under 5 if that zero is sharp. The strongest peak of energy loss can lie far higher. Over 8 eV ε₁ often grazes zero, so the plasmon can be many eV wide, and another zero could have counted. Its energy hasn't been tested against measurement."], "structure": {"cell": {"a": 3.38, "c": 15.369}, "sites": [["Ta", "2a", 0, 0, 0], ["Ta", "4e", 0, 0, 0.3983], ["Au", "4e", 0, 0, 0.1992]], "relaxed_in": "r²SCAN", "starting_structure": "a calculated one from the Open Quantum Materials Database"}, "values": {"unscreened_plasma_energy_of_free_electrons_eV": 4.15, "least_unscreened_plasma_energy_over_polarisations_eV": 3.1, "polarisation_of_plasmon_and_onset": "across c", "lowest_plasmon_eV": 16.08, "interband_onset_eV": null, "reflectance_percent": {"450 nm": 53, "550 nm": 51, "633 nm": 51, "650 nm": 51}, "permittivity_at_633_nm": {"ε1": 8.6, "ε2": 22}, "interband_ε2": {"0.5 eV": 44, "0.75 eV": 26, "1 eV": 22, "1.25 eV": 27, "1.5 eV": 25, "2 eV": 21, "3 eV": 21, "5 eV": 12}, "colour_CIELAB": {"L*": 77, "a*": 1, "b*": -2, "C*": 2}, "sunlight_absorbed_by_an_opaque_piece_percent": 46, "daylight_through_a_10_nm_film_percent": 20, "width_of_hyperbolic_range_eV": 0.0, "absorption_of_a_small_sphere_in_water_um2_per_um3": {"400 to 700 nm": 10, "700 to 1350 nm": 4.6}, "mean_interband_ε2_from_800_to_2500_nm": 27}, "ground_state": {"method": "r²SCAN", "program": "dft", "energy_above_hull_meV_per_atom": 0, "magnetic_order": "none"}, "notes_on_the_results": {"notes": ["The free electrons' plasma energy is 4.15 eV (4.6 across c and 3.1 along c). The plasmon is given for light polarised across c, where the crystal conducts best. That polarisation's ε₁ first rises through zero at 0.95 eV, but with an ε₂ of 26 that is too damped to count as a plasmon. The lowest zero that is sharp, or has little loss, is the plasmon at 16.08 eV.", "For light polarised across c, the ε₂ of the transitions between bands is already over 1 at 0.3 eV, the lowest energy that is looked at, so no onset is given. A clear window, in which it stays under 1 just above the plasmon, is looked for only where the plasmon lies under 5 eV.", "The absorption of a small sphere of it in water has no strong, clear peak between 0.5 and 5 eV, but rises to 43 μm² per μm³ by 5 eV. The sphere's plasmon needs ε₁ near −3.5 and a small ε₂.", "From 3.92 eV to 4.86 eV, ε₁ is negative for one polarisation and positive for another, and that is the widest of several such stretches. But to count as hyperbolic it has to be larger in size than ε₂ in both, and no such range is 0.05 eV wide. Within that stretch it comes nearest at 4.35 eV, where ε is −2.1 + 13i across c and 2.2 + 14i along c."]}, "run_times": {"this_property": ["r²SCAN single point with independent-particle optics (5 atoms, 675 k-points, 42 empty bands): 2.9 min on 4 vCPUs (AMD EPYC)."]}}